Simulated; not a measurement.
{"formula": "Gd2SCl4", "space_group": "C2/c", "property": "refractive index and optical absorption", "method": {"name": "r²SCAN by independent particles, moved to HSE06's gap, without excitons, local fields, phonons or spin–orbit coupling", "program": "dft", "known_error": "We have no test on magnets, and in our tests on 54 other crystals with direct gaps over 1.2 eV, it missed the refractive index measured below the gap by 3% on average."}, "notes": ["In a magnet one shift for all transitions is crude, and those within an ion's own shell, which colour many such crystals, are missing. r²SCAN misplaces the f levels of Gd, so the transitions from or to them are unreliable.", "Coordinates of k are in the reciprocal axes of the conventional cell.", "The remaining notes are on the crystal's structure and ground state.", "The gap of a halide in r²SCAN is typically 25 to 35% too narrow, by our tests.", "r²SCAN can choose the wrong magnetic order, or give one to a crystal that really has none."], "caution": "The crystal's structure or ground state is in some doubt; see the notes after the results.", "values": {"refractive_index_at_long_wavelengths": 2.0, "electronic_permittivity": 4.02, "refractive_index_at_589_nm": 2.05, "refractive_index_at_589_nm_by_polarisation": {"along b": 2.02, "nearly perpendicular to the bc plane": 2.04, "at 4° from c": 2.08}, "birefringence_at_long_wavelengths": 0.055, "birefringence_at_589_nm": 0.062, "abbe_number": 32, "onset_of_direct_absorption_at_1_per_μm_eV": 4.7, "onset_above_band_gap_eV": 0.03, "onset_of_direct_absorption_at_10_per_μm_eV": 4.79, "direct_absorption_at_589_nm_per_μm": 0, "efficiency_of_an_ideal_solar_cell_0.5_μm_thick_by_direct_absorption_percent": 0.0}, "structure": {"cell": {"a": 15.255, "b": 6.374, "c": 6.949, "beta": 98.03}, "sites": [["Gd", "8f", 0.1076, 0.2055, 0.0777], ["S", "4e", 0, 0.9358, 0.25], ["Cl", "8f", 0.0899, 0.3992, 0.4222], ["Cl", "8f", 0.2191, 0.0809, 0.8192]], "relaxed_in": "r²SCAN", "starting_structure": "a calculated one from the Materials Project"}, "ground_state": {"method": "r²SCAN", "program": "dft", "energy_above_hull_meV_per_atom": 2, "magnetic_order": "antiferromagnetic", "kind_of_order_is_decided_in_this_method": false}, "notes_on_the_results": {"notes": ["Every transition is moved up by 1.62 eV, which makes the least direct gap 4.68 eV, as in HSE06. That is also its band gap, to within 0.02 eV.", "The transition across r²SCAN's least direct gap, at a point near k = (0, 0.39, 0), is weak: its Kane energy 2|p|²/m is 0.13 eV, as a mean over polarisations. That is summed over the 6 transitions within about 0.03 eV of the lowest. The first transition at that point whose mean Kane energy is 1 eV or more lies 1.72 eV higher.", "The polarisations' onsets lie close together: their spread, from where one reaches 1 per μm to where all do, is 0.05 eV.", "Up to 12 eV, the mean ε₂, smoothed, has peaks of 1.3 at 4.9 eV, 4.5 at 7.0 eV and 6.3 at 8.6 eV.", "The onsets share the error of HSE06's gap. In our tests on crystals other than halides to which it gave 4 to 6 eV, HSE06 missed 14 measured band gaps by 0.4 eV on average, nearly always too narrow, and 28 edges of absorption by as much, either way.", "The remaining notes are on the crystal's structure and ground state.", "Learned potentials relaxed some other structures of this formula and put them higher, and DFT didn't calculate them, so one may still be lower.", "The magnetic order is undecided, since the lowest states are too close to rank with confidence."]}, "run_times": {"this_property": ["HSE06 single point with band energies (14 atoms, 18 k-points, bands at 6 k-points, spin-polarised): 87 s on 16 vCPUs (AMD EPYC).", "r²SCAN single point with independent-particle optics, 2 runs (14 atoms, 120 k-points, spin-polarised): 78 s (1 k-point for the optics, 76 empty bands) and 11 min (110 empty bands) on 16 vCPUs (AMD EPYC).", "Together these used 3.8 vCPU-hours."]}}